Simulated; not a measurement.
{"formula": "CsNa2NpO5", "space_group": "Immm", "property": "Bader charges", "method": {"name": "r²SCAN, with Bader's analysis of the density", "program": "our DFT code", "known_error": "In our tests on over 100 crystals, our DFT code's and VASP's mean charges of an element differed by 0.01 e in the median, and by about 0.3 e at most, in perchlorates, where our DFT code's match a calculation with all the electrons."}, "notes": ["Sites are numbered by element in the order of the structure's list, and are given only where an element's atoms differ by 0.05 e or more.", "A Bader charge is not an oxidation state: in a salt it's usually smaller, and in an alloy it also counts how the atoms share the space.", "Our own script averages the atoms' charges, and gives any maximum of the density on a bond between two like atoms of a non-metal or metalloid to those atoms.", "The values leave out spin–orbit coupling.", "The remaining notes are on the crystal's structure and ground state.", "Where empty 5f levels set the gap, that in r²SCAN can be far narrower than a hybrid functional's, and we haven't tested it against measurement.", "With spin–orbit coupling a gap in r²SCAN is usually too narrow, so it needn't be nearer the real one than the gap without."], "structure": {"cell": {"a": 4.429, "b": 6.319, "c": 10.522}, "sites": [["Cs", "2a", 0, 0, 0], ["Na", "4j", 0.5, 0, 0.2731], ["Np", "2c", 0.5, 0.5, 0], ["O", "2d", 0.5, 0, 0.5], ["O", "8l", 0, 0.2118, 0.3676]], "relaxed_in": "r²SCAN", "starting_structure": "a calculated one from the Alexandria database"}, "values": {"mean_charges_e": {"Cs": 0.86, "Na": 0.89, "Np": 2.87, "O": -1.1}, "charges_of_unlike_sites_e": {"O1": -1.21, "O2": -1.07}, "mean_basin_volumes_Å3": {"Cs": 33.1, "Na": 9.0, "Np": 13.1, "O": 16.6}}, "ground_state": {"method": "r²SCAN", "program": "our DFT code", "energy_above_hull_meV_per_atom": 30, "magnetic_order": "none"}, "run_times": {"this_property": ["Our DFT code, r²SCAN single point with Bader charges (9 atoms, 300 k-points): 22 s on 4 vCPUs (Intel Xeon)."]}}